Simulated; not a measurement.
{"material": "HfO2 with Ca on 3.12% of the cation sites and Ta on 6.25% of the cation sites, stress-free", "wanted": "its permittivity, stiffness and piezoelectric constants", "series": ["Fluorite oxides with 1 Ca on cation sites and 2 Ta on cation sites, in a cell of 32 formula units, stress-free: the host changes", "HfO2 with 1 X on cation sites and 2 Ta on cation sites, in a cell of 32 formula units, stress-free: the element X changes", "HfO2 with n Ca on cation sites and 2n Ta on cation sites, in a cell of 32 formula units, stress-free: the number n changes"], "method": "Plane-wave PAW DFT in our DFT code, at 0 K, in a neutral periodic cell of 32 formula units, Hf29Ta2CaO64, with a smooth cutoff centred at 570 eV (510 in HSE06). Structures were searched with the learned potential PET-MAD, and relaxed on the forces of r²SCAN+rVV10. The cations are in one fixed quasi-random arrangement. The search for the tetragonal phase leans against forms in which Hf and Zr lose their eighth bond, so such a form can lie lower. The cell's edges are relaxed and its angles held, but for the monoclinic one. Values in r²SCAN, PBEsol, LDA and HSE06 are each relaxed again in that functional, on its own lattice. Gaps are between the last filled and the first empty level on four k-points that include Γ, after a search for lower electronic states. Optical permittivities and Born charges are by perturbation theory, on k-points that our DFT code refines. The ions' harmonic response, the stiffness and the Berry phases are by finite differences on the k-point (¼, ¼, ¼), and in HSE06 on those four points.", "definitions": "Permittivities are relative and at fixed strain, stiffnesses are at fixed field, and piezoelectric constants are the proper ones. All are those of one domain, with no part from moving walls, hopping defects or a change of phase. Axes 1, 2 and 3 are x, y and z, which lie along or near each cell's a, b and c. In the polar phase a is the long axis, and c points along the polarisation as counted from the fluorite structure. The tetragonal phase has a cell like the fluorite's, and its fourfold axis is that of its largest shift, which is usually a. d33f is along c, with the plane across it clamped. A mean is a third of the trace. The effective polar frequency is that at which one vibration with all the Born charges' strength would give the ions' part of the permittivity. The shifts are means along axis 3, for a field or a strain along it, and linearity is tested only there. Coordinations are Hoppe's effective ones.", "known_errors": ["Mean errors of r²SCAN+rVV10 against measurements at room temperature, with marks that were set beforehand: monoclinic and polar fluorites' static permittivity, 17% on 4 values (mark 25%); bulk yttria-stabilised zirconia's static permittivity, 21% on 4 values (mark 20%) and 44% on 1 change with doping, which misses; doped tetragonal and cubic films' static permittivity, 41% on 6 values (mark 25%), which misses; yttria-stabilised zirconia's optical permittivity, 9% on 1 value (mark 10%).", "For HfO2 and its alloys alone, the sizes were off by these amounts: static permittivity −31 to +145% (8 values).", "For ZrO2 and its alloys alone, the sizes were off by these amounts: static permittivity −11 to +27% (6 values); optical permittivity +9% (1 value).", "Laboratories differ by up to about half on these permittivities. Stiffnesses, piezoelectric constants, strained films and uncompensated vacancies weren't checked against measurements.", "Against denser k-meshes, in one or two doped cells, the semilocal permittivities, stiffnesses and e33 moved by 0.2% at most, and the shears' e by under 2%, but the one k-point splits tetragonal HfO2's two equal principal values by up to 6%.", "In 16 polar cells VASP, along our DFT code's patterns of shifts, differed on average by 2.9% in the ions' part of ε33, 3.7% in e33 and 0.6% in C33.", "In 3 doped hafnias, the standard deviation between two or three quasi-random arrangements was 0 to 2% in the monoclinic phase's mean static permittivity, 1 to 5% in the polar one's, 18 to 39% in the tetragonal one's and 7 to 43% in e33.", "In 5 doped zirconias, the standard deviation between two or three quasi-random arrangements was 0 to 1% in the monoclinic phase's mean static permittivity, 1 to 10% in the polar one's, 2 to 7% in the tetragonal one's and 3 to 32% in e33."], "doubts": ["Some of these results are doubtful; see the notes after them."], "phases": {"polar orthorhombic (Pca2₁)": {"mean_static_permittivity": {"r²SCAN+rVV10": 21.5, "r²SCAN": 22.3, "PBEsol": 22.8, "LDA": 21.6, "HSE06": 21.4}, "static_permittivity_11_22_33": {"r²SCAN+rVV10": [19.2, 23.6, 21.6], "r²SCAN": [19.8, 24.6, 22.4], "PBEsol": [20.5, 25.5, 22.6], "LDA": [19.5, 24.1, 21.2], "HSE06": [18.9, 23.5, 21.9]}, "mean_optical_permittivity": {"r²SCAN+rVV10": 4.77, "r²SCAN": 4.74, "PBEsol": 5.18, "LDA": 5.2, "HSE06": 4.44}, "e33_C_per_m2": {"r²SCAN+rVV10": -1.37, "r²SCAN": -1.25, "PBEsol": -1.3, "LDA": -1.44, "HSE06": -1.27}, "e31_C_per_m2": {"r²SCAN+rVV10": -1.64, "r²SCAN": -1.94, "PBEsol": -1.6, "LDA": -1.31, "HSE06": -1.98}, "e32_C_per_m2": {"r²SCAN+rVV10": -1.44, "r²SCAN": -1.46, "PBEsol": -1.39, "LDA": -1.35, "HSE06": -1.42}, "e15_C_per_m2": {"r²SCAN+rVV10": -0.22, "r²SCAN": -0.29, "PBEsol": -0.22, "LDA": -0.15, "HSE06": -0.3}, "e24_C_per_m2": {"r²SCAN+rVV10": 0.67, "r²SCAN": 0.66, "PBEsol": 0.71, "LDA": 0.73, "HSE06": 0.57}, "d33_pm_per_V": {"r²SCAN+rVV10": -2.0, "r²SCAN": -1.5, "PBEsol": -1.9, "LDA": -2.5, "HSE06": -1.5}, "d31_pm_per_V": {"r²SCAN+rVV10": -2.8, "r²SCAN": -4.1, "PBEsol": -2.9, "LDA": -1.6, "HSE06": -4.5}, "d32_pm_per_V": {"r²SCAN+rVV10": -1.8, "r²SCAN": -1.7, "PBEsol": -1.8, "LDA": -1.8, "HSE06": -1.5}, "d15_pm_per_V": {"r²SCAN+rVV10": -2.3, "r²SCAN": -3.1, "PBEsol": -2.4, "LDA": -1.5, "HSE06": -3.4}, "d24_pm_per_V": {"r²SCAN+rVV10": 6.9, "r²SCAN": 7.0, "PBEsol": 7.9, "LDA": 7.7, "HSE06": 5.9}, "d33f_pm_per_V": {"r²SCAN+rVV10": -3.46, "r²SCAN": -3.14, "PBEsol": -3.43, "LDA": -3.67, "HSE06": -3.15}, "C11_C22_C33_GPa": {"r²SCAN+rVV10": [399, 409, 396], "r²SCAN": [372, 406, 399], "PBEsol": [380, 390, 379], "LDA": [420, 410, 393], "HSE06": [364, 412, 404]}, "C23_C13_C12_GPa": {"r²SCAN+rVV10": [132, 117, 154], "r²SCAN": [130, 107, 142], "PBEsol": [129, 116, 149], "LDA": [138, 133, 169], "HSE06": [131, 103, 139]}, "C44_C55_C66_GPa": {"r²SCAN+rVV10": [97, 97, 139], "r²SCAN": [95, 90, 133], "PBEsol": [89, 90, 131], "LDA": [94, 100, 141], "HSE06": [97, 89, 132]}, "Hill_bulk_and_shear_moduli_GPa": {"r²SCAN+rVV10": [223, 118], "r²SCAN": [215, 115], "PBEsol": [215, 111], "LDA": [233, 118], "HSE06": [213, 115]}, "gap_eV": {"r²SCAN+rVV10": 4.19, "r²SCAN": 4.2, "PBEsol": 3.69, "LDA": 3.68, "HSE06": 5.38}, "lattice_constants_A": {"r²SCAN+rVV10": [5.233, 5.016, 5.046], "r²SCAN": [5.25, 5.029, 5.062], "PBEsol": [5.23, 5.016, 5.044], "LDA": [5.183, 4.976, 4.999], "HSE06": [5.248, 5.032, 5.064]}, "what_explains_them_in_r²SCAN+rVV10": {"volume_per_cation_site_A3": 33.11, "density_g_per_cm3": 10.346, "by_element": {"Ta": {"coordination": 6.7, "bond_A": 2.048, "bader_charge_e": 3.04, "mean_born_charge_e": 6.19, "shift_against_O_pm_per_MV_per_cm": 0.62, "shift_against_O_pm_per_percent_of_strain": -0.92}, "Hf": {"coordination": 6.7, "bond_A": 2.13, "bader_charge_e": 2.73, "mean_born_charge_e": 5.22, "shift_against_O_pm_per_MV_per_cm": 0.68, "shift_against_O_pm_per_percent_of_strain": -1.01}, "Ca": {"coordination": 6.8, "bond_A": 2.292, "bader_charge_e": 1.58, "mean_born_charge_e": 2.57, "shift_against_O_pm_per_MV_per_cm": 0.68, "shift_against_O_pm_per_percent_of_strain": -1.5}, "O": {"coordination": 3.4, "bond_A": 2.125, "bader_charge_e": -1.36, "mean_born_charge_e": -2.6}}, "largest_shear_stress_that_the_held_shape_leaves_GPa": 0.3, "anions'_mean_polar_shift_A": 0.287, "effective_polar_frequency_per_cm": 309, "ions'_part_of_the_permittivity_33": {"linear": 17.0, "between fields of ±1 MV/cm": 17.0}, "with_the_ions_clamped": {"e33_C_per_m2": 0.62, "C33_GPa": 452}, "ions'_part_of_e33_C_per_m2": {"linear": -1.99, "between strains of ±0.5%": -1.99}}}, "tetragonal (P4₂/nmc)": {"mean_static_permittivity": {"r²SCAN+rVV10": 28.1, "r²SCAN": 28.9, "PBEsol": 30.1, "LDA": 28.6, "HSE06": 28.1}, "static_permittivity's_principal_values": {"r²SCAN+rVV10": [23.7, 29.5, 31.2], "r²SCAN": [24.1, 30.7, 32.1], "PBEsol": [25.7, 31.8, 32.8], "LDA": [24.1, 30.5, 31.1], "HSE06": [22.8, 29.7, 31.8]}, "mean_optical_permittivity": {"r²SCAN+rVV10": 4.79, "r²SCAN": 4.77, "PBEsol": 5.21, "LDA": 5.23, "HSE06": 4.47}, "Hill_bulk_and_shear_moduli_GPa": {"r²SCAN+rVV10": [238, 73]}, "gap_eV": {"r²SCAN+rVV10": 4.28, "r²SCAN": 4.29, "PBEsol": 3.76, "LDA": 3.74, "HSE06": 5.47}, "lattice_constants_A": {"r²SCAN+rVV10": [5.132, 5.082, 5.077], "r²SCAN": [5.148, 5.093, 5.088], "PBEsol": [5.127, 5.08, 5.075], "LDA": [5.078, 5.037, 5.032], "HSE06": [5.149, 5.091, 5.086]}, "share_of_Hf_and_Zr_with_eight_bonds_of_those_that_vacancies_allow": {"r²SCAN+rVV10": 0.38, "r²SCAN": 0.34, "PBEsol": 0.38, "LDA": 0.38, "HSE06": 0.34}, "what_explains_them_in_r²SCAN+rVV10": {"volume_per_cation_site_A3": 33.1, "density_g_per_cm3": 10.351, "by_element": {"Ta": {"coordination": 5.7, "bond_A": 1.981, "bader_charge_e": 3.03, "mean_born_charge_e": 6.28, "shift_against_O_pm_per_MV_per_cm": 1.29}, "Hf": {"coordination": 6.8, "bond_A": 2.138, "bader_charge_e": 2.74, "mean_born_charge_e": 5.26, "shift_against_O_pm_per_MV_per_cm": 0.98}, "Ca": {"coordination": 7.9, "bond_A": 2.359, "bader_charge_e": 1.59, "mean_born_charge_e": 2.51, "shift_against_O_pm_per_MV_per_cm": 0.9}, "O": {"coordination": 3.4, "bond_A": 2.131, "bader_charge_e": -1.36, "mean_born_charge_e": -2.62}}, "largest_shear_stress_that_the_held_shape_leaves_GPa": 0.8, "anions'_mean_tetragonal_shift_along_a_b_c_A": [0.23, 0.13, 0.0], "effective_polar_frequency_per_cm": 261, "ions'_part_of_the_permittivity_33": {"linear": 25.8, "between fields of ±1 MV/cm": 25.9}}}, "monoclinic (P2₁/c)": {"mean_static_permittivity": {"r²SCAN+rVV10": 17.8, "r²SCAN": 18.2, "PBEsol": 18.8, "LDA": 17.9, "HSE06": 17.5}, "static_permittivity's_principal_values": {"r²SCAN+rVV10": [14.4, 18.7, 20.4], "r²SCAN": [14.8, 19.0, 20.8], "PBEsol": [15.2, 19.5, 21.6], "LDA": [14.5, 18.6, 20.6], "HSE06": [14.6, 18.1, 19.9]}, "mean_optical_permittivity": {"r²SCAN+rVV10": 4.62, "r²SCAN": 4.58, "PBEsol": 4.99, "LDA": 5.03, "HSE06": 4.29}, "Hill_bulk_and_shear_moduli_GPa": {"r²SCAN+rVV10": [186, 102]}, "gap_eV": {"r²SCAN+rVV10": 4.15, "r²SCAN": 4.11, "PBEsol": 3.6, "LDA": 3.61, "HSE06": 5.25}, "lattice_constants_A": {"r²SCAN+rVV10": [5.257, 5.089, 5.185], "r²SCAN": [5.293, 5.113, 5.182], "PBEsol": [5.272, 5.098, 5.175], "LDA": [5.212, 5.048, 5.142], "HSE06": [5.302, 5.126, 5.174]}, "what_explains_them_in_r²SCAN+rVV10": {"angles_deg": [90.0, 90.0, 99.2], "volume_per_cation_site_A3": 34.22, "density_g_per_cm3": 10.01, "by_element": {"Ta": {"coordination": 6.7, "bond_A": 2.046, "bader_charge_e": 3.04, "mean_born_charge_e": 6.18, "shift_against_O_pm_per_MV_per_cm": 0.54}, "Hf": {"coordination": 6.7, "bond_A": 2.125, "bader_charge_e": 2.72, "mean_born_charge_e": 5.15, "shift_against_O_pm_per_MV_per_cm": 0.51}, "Ca": {"coordination": 6.8, "bond_A": 2.282, "bader_charge_e": 1.57, "mean_born_charge_e": 2.53, "shift_against_O_pm_per_MV_per_cm": 0.41}, "O": {"coordination": 3.4, "bond_A": 2.122, "bader_charge_e": -1.35, "mean_born_charge_e": -2.57}}, "largest_shear_stress_that_the_held_shape_leaves_GPa": 0.5, "effective_polar_frequency_per_cm": 342, "ions'_part_of_the_permittivity_33": {"linear": 13.9, "between fields of ±1 MV/cm": 13.9}}}}, "changes": {"from": "HfO2, stress-free", "the polar phase's mean static permittivity": {"r²SCAN+rVV10": 0.6, "r²SCAN": 0.7, "PBEsol": 0.5, "LDA": 0.5, "HSE06": 0.6, "methods_agree_on_the_sign": "yes"}, "the polar phase's e33, in C/m²": {"r²SCAN+rVV10": 0.03, "r²SCAN": 0.02, "PBEsol": 0.04, "LDA": 0.03, "HSE06": 0.03, "methods_agree_on_the_sign": "yes"}, "the polar phase's d33 with its plane clamped, in pm/V": {"r²SCAN+rVV10": -0.04, "r²SCAN": -0.04, "PBEsol": -0.01, "LDA": -0.03, "HSE06": -0.04, "methods_agree_on_the_sign": "too close to tell"}, "the tetragonal phase's mean static permittivity": {"r²SCAN+rVV10": -51.5, "r²SCAN": -93.2, "PBEsol": -55.3, "LDA": -27.6, "HSE06": -53.2, "methods_agree_on_the_sign": "yes"}, "the monoclinic phase's mean static permittivity": {"r²SCAN+rVV10": 0.5, "r²SCAN": 0.6, "PBEsol": 0.6, "LDA": 0.4, "HSE06": 0.5, "methods_agree_on_the_sign": "yes"}}, "r²SCAN+rVV10_structure_of_the_polar_phase": {"cell_A": [[10.466, 0.0, 0.0], [0.0, 10.033, 0.0], [0.0, 0.0, 10.092]], "fractional_positions": {"Ta": "0.9825 0.9916 0.9992; 0.4837 0.4878 0.5027", "Hf": "0.9839 0.9902 0.4999; 0.0160 0.7576 0.7508; 0.0190 0.7566 0.2488; 0.9826 0.4912 0.9985; 0.9821 0.4898 0.5005; 0.0143 0.2615 0.7515; 0.0142 0.2603 0.2515; 0.7647 0.9900 0.7490; 0.7664 0.9925 0.2492; 0.7314 0.7567 0.9973; 0.7353 0.7575 0.4965; 0.7681 0.4929 0.2508; 0.7356 0.2623 0.9964; 0.7344 0.2594 0.5030; 0.4838 0.9928 0.0022; 0.4844 0.9893 0.5002; 0.5160 0.7609 0.7543; 0.5167 0.7578 0.2502; 0.4851 0.4901 0.9994; 0.5167 0.2579 0.7497; 0.5185 0.2585 0.2494; 0.2663 0.9930 0.7497; 0.2671 0.9918 0.2507; 0.2348 0.7582 0.0012; 0.2343 0.7589 0.5010; 0.2651 0.4930 0.7507; 0.2666 0.4898 0.2502; 0.2355 0.2591 0.9974; 0.2315 0.2572 0.5003", "Ca": "0.7632 0.4939 0.7478", "O": "0.8675 0.8600 0.8784; 0.8832 0.8526 0.6248; 0.8673 0.8536 0.3718; 0.8911 0.8621 0.1217; 0.9424 0.5963 0.8286; 0.8197 0.5903 0.5465; 0.9403 0.5855 0.3117; 0.8169 0.5914 0.0707; 0.8788 0.3444 0.8815; 0.8854 0.3472 0.6193; 0.8666 0.3535 0.3735; 0.8824 0.3542 0.1268; 0.9383 0.0839 0.8235; 0.8163 0.0864 0.5679; 0.9348 0.0884 0.3175; 0.8197 0.0860 0.0623; 0.6153 0.9058 0.8754; 0.6317 0.8889 0.6248; 0.6174 0.8967 0.3738; 0.6346 0.8936 0.1254; 0.6781 0.6763 0.8241; 0.5631 0.6506 0.5638; 0.6854 0.6642 0.3135; 0.5636 0.6606 0.0701; 0.6095 0.3843 0.8808; 0.6182 0.3932 0.6154; 0.6138 0.3993 0.3763; 0.6350 0.3962 0.1266; 0.6882 0.1629 0.8133; 0.5686 0.1552 0.5702; 0.6863 0.1628 0.3188; 0.5701 0.1585 0.0722; 0.3668 0.8568 0.8757; 0.3822 0.8534 0.6242; 0.3679 0.8541 0.3749; 0.3824 0.8553 0.1258; 0.4344 0.5883 0.8184; 0.3210 0.5846 0.5632; 0.4381 0.5855 0.3255; 0.3165 0.5890 0.0715; 0.3641 0.3556 0.8734; 0.3833 0.3580 0.6228; 0.3694 0.3562 0.3781; 0.3847 0.3544 0.1252; 0.4325 0.0914 0.8217; 0.3181 0.0905 0.5706; 0.4341 0.0899 0.3194; 0.3155 0.0910 0.0705; 0.1125 0.8984 0.8794; 0.1339 0.8959 0.6256; 0.1187 0.8936 0.3751; 0.1312 0.9000 0.1223; 0.1902 0.6672 0.8168; 0.0705 0.6580 0.5712; 0.1880 0.6612 0.3182; 0.0704 0.6604 0.0708; 0.1205 0.3988 0.8747; 0.1336 0.3933 0.6258; 0.1179 0.3945 0.3747; 0.1340 0.3886 0.1250; 0.1837 0.1616 0.8181; 0.0673 0.1577 0.5680; 0.1838 0.1611 0.3177; 0.0620 0.1522 0.0635"}}, "notes_on_the_results": {"doubts": ["In every method the tetragonal cell has distorted with the cell's own period, and only 34 to 38% of the Hf and Zr that could have eight bonds keep them. That can halve its permittivity."]}, "run_times": ["one phase's search with PET-MAD, and its r²SCAN+rVV10 relaxations in our DFT code, 6 runs (96 atoms): 209 to 1,064 s each on 8 vCPUs (AMD EPYC, Intel Xeon).", "r²SCAN+rVV10 relaxations and responses to fields and strains, for 3 phases, in our DFT code (96 atoms): 3,656 s on 16 vCPUs (AMD EPYC).", "the phases relaxed again in r²SCAN, in our DFT code, with steps from PET-MAD (96 atoms): 463 s on 8 vCPUs (Intel Xeon).", "r²SCAN relaxations and responses to fields and strains, for 3 phases, in our DFT code (96 atoms): 1,941 s on 16 vCPUs (AMD EPYC).", "the phases relaxed again in PBEsol, in our DFT code, with steps from PET-MAD (96 atoms): 169 s on 8 vCPUs (Intel Xeon).", "PBEsol relaxations and responses to fields and strains, for 3 phases, in our DFT code (96 atoms): 3,367 s on 16 vCPUs (Intel Xeon).", "the phases relaxed again in LDA, in our DFT code, with steps from PET-MAD (96 atoms): 180 s on 8 vCPUs (Intel Xeon).", "LDA relaxations and responses to fields and strains, for 3 phases, in our DFT code (96 atoms): 1,852 s on 16 vCPUs (AMD EPYC 9755).", "HSE06 relaxations and responses to fields and strains, for 3 phases, in our DFT code (96 atoms): 518 s on one H100."]}